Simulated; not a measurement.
{"material": "amorphous Ge₃₅Se₆₅", "family": "infrared chalcogenide glasses", "design": {"base": "Se", "second": "Ge", "second_percent": 35, "third": null, "third_percent": 0, "fourth": null, "fourth_percent": 0}, "nominal_atomic_percent": {"Ge": 35.0, "Se": 65.0}, "method": "One cell of this glass, which learned potentials quenched from the melt and DFT then relaxed. One cell's values scatter about the glass's. The melts were cooled under a load, which was chosen to bring six trial glasses near their measured densities. So fast a quench leaves more disorder than a real glass has, and the composition may really crystallise or unmix. VASP then calculated the cells in r²SCAN+rVV10 at one k-point, without spin. A cell counts as relaxed if no force is over 0.15 eV/Å. A learned potential proposes how the ions follow a strain or a field, and directions in which it slides are pinned. That can leave one cell's modulus a fifth too high. The moduli are Voigt's averages, an upper bound. Neighbours are counted within 0.4 Å of the sum of their covalent radii but not across four-membered rings, and their means are over the atoms. The mean bond length averages each kind of bond's median. The formation energy is from the elements' crystals and molecules, whose runs had their own cutoff and k-meshes, with no correction. The electrons' responses are plain r²SCAN's. The spectrum is of independent electrons on a finer mesh, with the empty bands raised by HSE06's shift. Tauc's line is fitted where α is 100,000 to 400,000 per cm. The index is at 1550 nm, from that spectrum alone. The index leaves out the defects' absorption, below the Tauc gap or under 0.25 eV in r²SCAN. A nearly gapless cell's index can be a fifth from the others'.", "check_against_measurements": {"summary": "Against measurements on chalcogenide films and glasses, this method's mean error, and its root-mean-square error in a change, were: density 3% low and 4% (32 cases, and 1 with no value); Young's modulus 14% low and 20% (32 cases); index 7% high and 11% (18 cases); dielectric constant κ 4% high and 24% (8 cases, and 2 with no value); Tauc gap 22% low and 29% (27 cases). Over amorphous materials of all sorts, they were 1% high and 2% for 50 bond lengths, and 1% high and 13% for 53 coordination numbers. Between like materials the Tauc gap did no better than predicting no change. There were too few cases to judge dielectric constant κ. No formation energy or thermal conductivity was compared.", "properties": {"density": {"bar": "met", "least_change_taken_as_resolved": "10%"}, "Young's modulus": {"bar": "missed, with an error in a change of 20%, against a bar of 13% and 44% for predicting no change", "least_change_taken_as_resolved": "22%"}, "refractive index": {"bar": "missed, with an error in a change of 11%, against a bar of 3.5% and 22% for predicting no change", "least_change_taken_as_resolved": "13%"}, "mean bond length": {"bar": "missed, with an error in a change of 2.7% among films, against a bar of 2% and 22% for predicting no change", "least_change_taken_as_resolved": "4%"}, "mean coordination number": {"bar": "missed, with an error in a change of 13% (15% among films), against a bar of 10% and 69% for predicting no change", "least_change_taken_as_resolved": "17%"}}, "failed": {"Tauc gap, between like materials": "an error in a change of 29%, against a bar of 9% and 24% for predicting no change"}}, "atoms_in_the_cell": {"Ge": 35, "Se": 65}, "density_g_per_cm3": 4.301, "youngs_modulus_gpa": 20.928, "mean_coordination": 2.68, "mean_bond_length_angstrom": 2.386, "formation_energy_ev_per_atom": -0.204, "static_dielectric_constant": 9.417, "refractive_index": 2.561, "tauc_gap_ev": 1.38, "bulk_modulus_gpa": 14.819, "shear_modulus_gpa": 8.275, "electronic_dielectric_constant": 6.401, "hse06_gap_between_levels_at_gamma_ev": 1.871, "failures": [], "structure_from_the_learned_potential": {"cubic_cell_side_angstrom": 14.322, "positions_angstrom": {"Ge": [[11.708, 0.147, 6.804], [0.454, 5.401, 3.897], [7.989, 13.162, 2.172], [2.553, 8.243, 3.314], [8.169, 10.738, 4.764], [8.599, 13.994, 13.019], [0.121, 1.635, 13.744], [13.89, 1.072, 7.655], [2.339, 8.395, 7.211], [3.172, 14.296, 7.283], [13.129, 10.885, 6.774], [8.385, 7.096, 11.102], [10.438, 5.011, 5.246], [5.266, 7.135, 8.905], [13.455, 10.319, 0.485], [8.121, 4.913, 14.016], [4.211, 5.013, 2.908], [10.41, 8.742, 4.623], [13.169, 0.853, 11.085], [11.911, 11.967, 2.872], [6.479, 0.021, 8.481], [5.169, 3.333, 13.26], [11.224, 7.521, 12.116], [3.481, 10.231, 14.224], [2.557, 3.568, 0.722], [6.834, 11.613, 13.371], [7.648, 5.051, 3.398], [12.945, 2.74, 4.854], [2.099, 5.776, 9.606], [14.28, 8.116, 13.945], [1.007, 12.799, 0.633], [5.655, 13.559, 4.879], [4.526, 3.222, 8.869], [13.801, 8.424, 9.545], [9.873, 0.021, 9.742]], "Se": [[2.033, 8.896, 12.931], [9.336, 12.733, 4.126], [4.139, 6.811, 4.396], [13.344, 2.553, 9.448], [0.498, 0.622, 1.53], [11.199, 10.358, 1.135], [3.784, 2.229, 6.857], [5.847, 3.539, 3.619], [2.61, 3.542, 10.241], [11.984, 6.152, 13.923], [3.772, 7.074, 10.704], [9.176, 8.471, 12.859], [1.65, 9.481, 5.196], [4.109, 5.404, 0.512], [3.274, 13.606, 5.006], [8.764, 9.27, 3.004], [13.111, 3.9, 2.819], [12.112, 4.115, 6.589], [8.042, 12.834, 9.432], [1.836, 6.082, 7.261], [11.991, 13.274, 10.233], [2.263, 3.631, 3.138], [4.668, 8.788, 7.298], [10.405, 4.389, 13.662], [7.612, 6.45, 1.468], [7.552, 6.699, 5.155], [1.077, 0.491, 11.892], [13.885, 12.108, 13.254], [12.435, 10.04, 4.456], [7.222, 2.798, 0.157], [8.809, 5.625, 6.809], [12.185, 1.65, 13.082], [1.466, 9.646, 9.066], [9.053, 11.707, 12.498], [14.281, 6.257, 10.508], [6.156, 0.21, 2.775], [9.201, 9.532, 6.546], [4.176, 9.42, 2.041], [3.288, 12.614, 0.044], [12.769, 9.289, 11.617], [4.563, 12.971, 8.652], [0.878, 7.111, 2.066], [10.989, 12.247, 7.019], [10.464, 6.304, 10.237], [6.213, 1.934, 9.946], [5.891, 11.19, 5.104], [3.77, 1.67, 0.179], [0.44, 11.253, 2.348], [9.288, 1.421, 11.58], [7.219, 8.366, 9.496], [7.056, 0.582, 6.24], [12.262, 8.707, 7.799], [5.341, 9.928, 12.666], [1.107, 13.717, 8.327], [11.463, 6.731, 3.994], [9.396, 3.509, 3.726], [0.683, 2.206, 5.88], [6.958, 11.18, 1.359], [6.227, 13.878, 13.019], [10.034, 1.472, 7.903], [11.634, 0.815, 4.504], [0.624, 3.963, 13.823], [5.647, 5.057, 7.822], [6.93, 5.505, 12.003], [9.544, 0.048, 0.864]]}}, "structure_relaxed_by_dft": {"cubic_cell_side_angstrom": 14.363, "positions_angstrom": {"Ge": [[11.787, 0.185, 6.809], [0.519, 5.426, 3.956], [8.025, 13.146, 2.137], [2.518, 8.226, 3.307], [8.173, 10.763, 4.802], [8.621, 14.025, 13.045], [0.124, 1.637, 13.798], [13.959, 1.107, 7.666], [2.33, 8.417, 7.211], [3.217, 0.038, 7.27], [13.201, 10.871, 6.775], [8.374, 7.079, 11.167], [10.463, 4.999, 5.309], [5.261, 7.188, 8.941], [13.381, 10.364, 0.477], [8.17, 4.905, 14.086], [4.253, 5.027, 2.957], [10.399, 8.756, 4.682], [13.194, 0.842, 11.123], [11.832, 12.0, 2.872], [6.555, 0.079, 8.451], [5.214, 3.353, 13.404], [11.258, 7.483, 12.141], [3.404, 10.276, 14.262], [2.562, 3.586, 0.759], [6.787, 11.653, 13.412], [7.691, 5.063, 3.424], [13.027, 2.775, 4.847], [2.124, 5.765, 9.607], [14.167, 8.23, 13.812], [0.958, 12.832, 0.634], [5.698, 13.625, 4.851], [4.607, 3.267, 8.842], [13.899, 8.388, 9.576], [9.917, 0.025, 9.745]], "Se": [[1.966, 8.965, 12.926], [9.402, 12.73, 4.095], [4.15, 6.854, 4.41], [13.396, 2.553, 9.499], [0.508, 0.628, 1.552], [11.145, 10.308, 1.195], [3.863, 2.276, 6.83], [5.882, 3.565, 3.719], [2.676, 3.53, 10.22], [12.112, 6.185, 13.947], [3.769, 7.074, 10.733], [9.222, 8.43, 12.924], [1.607, 9.478, 5.201], [4.135, 5.426, 0.567], [3.313, 13.705, 4.991], [8.705, 9.229, 3.08], [13.21, 3.96, 2.831], [12.156, 4.084, 6.624], [8.081, 12.89, 9.403], [1.787, 6.105, 7.274], [12.013, 13.292, 10.262], [2.327, 3.607, 3.176], [4.656, 8.842, 7.332], [10.446, 4.424, 13.701], [7.618, 6.452, 1.48], [7.672, 6.717, 5.184], [1.073, 0.491, 11.935], [13.769, 12.219, 13.349], [12.426, 10.048, 4.45], [7.274, 2.784, 0.221], [8.76, 5.465, 6.847], [12.226, 1.676, 13.121], [1.495, 9.653, 9.104], [9.016, 11.728, 12.52], [0.01, 6.242, 10.579], [6.228, 0.209, 2.744], [9.215, 9.593, 6.606], [4.127, 9.401, 2.013], [3.228, 12.656, 0.006], [12.829, 9.285, 11.651], [4.616, 13.102, 8.668], [0.83, 7.087, 2.095], [11.079, 12.318, 6.975], [10.453, 6.304, 10.258], [6.374, 2.034, 9.872], [5.9, 11.264, 5.117], [3.781, 1.682, 0.235], [0.436, 11.216, 2.299], [9.343, 1.41, 11.605], [7.203, 8.394, 9.586], [7.115, 0.603, 6.19], [12.352, 8.678, 7.853], [5.26, 9.996, 12.695], [1.155, 13.787, 8.305], [11.538, 6.771, 4.153], [9.464, 3.536, 3.706], [0.721, 2.26, 5.908], [6.948, 11.167, 1.347], [6.243, 13.953, 13.103], [10.107, 1.51, 7.933], [11.739, 0.831, 4.499], [0.612, 3.976, 13.911], [5.548, 5.161, 7.734], [6.919, 5.477, 12.079], [9.605, 14.355, 0.841]]}}, "run_times": ["melt and quench on a learned NEP in LAMMPS, and an anneal on PET-MAD-S 1.6, 6 runs (100 atoms): 713 to 1,383 s each on 4 vCPUs (AMD EPYC, Intel Xeon).", "r²SCAN+rVV10 relaxation in VASP, 6 runs (100 atoms): 389 to 2,825 s each on 16 vCPUs (AMD EPYC, Intel Xeon).", "r²SCAN response to a field in VASP, 4 runs (100 atoms): 1,396 to 2,297 s each on 16 vCPUs (AMD EPYC).", "r²SCAN+rVV10 force constants in VASP, 4 runs (100 atoms): 418 to 488 s each on 16 vCPUs (AMD EPYC, Intel Xeon).", "r²SCAN+rVV10 elastic constants in VASP, 6 runs (100 atoms): 781 to 1,011 s each on 16 vCPUs (AMD EPYC, Intel Xeon).", "HSE06 levels in VASP, 4 runs (100 atoms): 139 to 210 s each on 16 vCPUs (AMD EPYC, Intel Xeon).", "r²SCAN optical spectrum in VASP, 4 runs (100 atoms): 366 to 671 s each on 16 vCPUs (AMD EPYC, Intel Xeon)."]}